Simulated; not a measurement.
{"formula": "C6H18Cl2N2O2Zn", "space_group": "P2_1", "property": "band gap", "method": {"name": "HSE06, without phonons or spin–orbit coupling, but for the values that name the coupling", "program": "dft", "known_error": "In our tests on crystals of molecules or rare-gas atoms, HSE06's gap was 2 to 4.6 eV narrower than our G₀W₀'s and 3.8 narrower than one measured band gap, though 0.3 above one edge of absorption."}, "structure": {"cell": {"a": 6.47, "b": 10.247, "c": 9.597, "beta": 109.22}, "sites": [["N", "2a", 0.0655, 0, 0.3265], ["N", "2a", 0.069, 0.5444, 0.1943], ["H", "2a", 0.0044, 0.681, 0.0241], ["H", "2a", 0.0206, 0.8675, 0.4793], ["H", "2a", 0.0268, 0.6555, 0.5625], ["H", "2a", 0.0379, 0.8968, 0.9671], ["H", "2a", 0.148, 0.89, 0.817], ["H", "2a", 0.1688, 0.6459, 0.7594], ["H", "2a", 0.176, 0.1307, 0.1984], ["H", "2a", 0.1999, 0.4128, 0.3682], ["H", "2a", 0.2159, 0.5666, 0.0293], ["H", "2a", 0.2309, 0.5336, 0.6368], ["H", "2a", 0.2261, 0.9878, 0.556], ["H", "2a", 0.2429, 1.0099, 0.9578], ["H", "2a", 0.267, 0.6959, 0.1636], ["H", "2a", 0.2777, 0.8552, 0.4471], ["H", "2a", 0.3271, 0.4092, 0.2277], ["H", "2a", 0.3252, 0.1357, 0.392], ["H", "2a", 0.3589, 0.0009, 0.2807], ["H", "2a", 0.3766, 0.543, 0.356], ["Zn", "2a", 0.2094, 0.268, 0.7955], ["C", "2a", 0.103, 0.5921, 0.6566], ["C", "2a", 0.1025, 0.9523, 0.8939], ["C", "2a", 0.1464, 0.6286, 0.0949], ["C", "2a", 0.1564, 0.9212, 0.4638], ["C", "2a", 0.2463, 0.073, 0.2976], ["C", "2a", 0.2583, 0.4709, 0.2941], ["O", "2a", 0.0163, 0.1194, 0.7161], ["O", "2a", 0.0285, 0.4208, 0.7961], ["Cl", "2a", 0.3836, 0.2775, 0.6265], ["Cl", "2a", 0.4257, 0.256, 0.0323]], "relaxed_in": "r²SCAN+rVV10", "starting_structure": "a measured one from the Crystallography Open Database"}, "values": {"band_gap_eV": 6.56, "gap_type": "direct", "valence_top_at": "Γ", "conduction_bottom_at": "Γ", "least_direct_gap_eV": 6.56, "band_gap_with_spin_orbit_eV": 6.56}, "ground_state": {"method": "r²SCAN+rVV10", "program": "dft", "energy_above_hull_meV_per_atom": 242, "band_gap_eV": 5.29, "magnetic_order": "none"}, "notes_on_the_results": {"notes": ["Spin–orbit coupling doesn't change the gap in r²SCAN on this structure, and so is taken not to change HSE06's."]}, "run_times": {"this_property": ["HSE06 single point with band energies (62 atoms, 12 k-points, bands at 7 k-points): 65 s on 16 vCPUs (Intel Xeon).", "r²SCAN single point, 2 runs (62 atoms): 13 s (20 k-points) and 19 s (72 k-points) on 16 vCPUs.", "r²SCAN single point with band energies, 2 runs (62 atoms, 20 k-points): 19 s (bands at 5 k-points) and 46 s (bands at 65 k-points) on 16 vCPUs (Intel Xeon).", "r²SCAN+SOC single point with band energies (62 atoms, 20 k-points, with a search for the band edges over many further k-points): 3.6 min on 16 vCPUs (Intel Xeon).", "Together these used 1.7 vCPU-hours.", "Of these, the runs added for a study of the band edges with spin–orbit coupling (methods run: r²SCAN, r²SCAN+SOC) used 83 vCPU-minutes.", "A calculation may also rest on runs that weren't added for it."]}}